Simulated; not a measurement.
{"formula": "AgBS2", "space_group": "I-42d", "property": "spin–orbit splittings at the band edges", "method": {"name": "r²SCAN with spin–orbit coupling", "program": "dft", "known_error": "In our tests on 11 semiconductors with no atom heavier than tellurium, r²SCAN's split-off energies were typically 5% under the measured ones (in Carrier and Wei, arXiv:cond-mat/0403409), while its gaps are usually too narrow, and its spin splittings have had only one test against measurement (Sakano et al., arXiv:1205.3005)."}, "notes": ["The bands, and so the gap, were made self-consistent with spin–orbit coupling, with no atom moved.", "Coordinates of k are in the reciprocal axes of the conventional cell.", "The remaining notes are on the crystal's structure and ground state.", "r²SCAN puts Cu's and Ag's filled d levels too high, so such a compound's gap is typically 0.6 to 1.1 eV too narrow, and can close."], "structure": {"cell": {"a": 5.499, "c": 8.539}, "sites": [["Ag", "4a", 0, 0, 0], ["B", "4b", 0, 0, 0.5], ["S", "8d", 0.3397, 0.25, 0.125]], "relaxed_in": "r²SCAN", "starting_structure": "a calculated one from the Alexandria database"}, "values": {"r²SCAN_gap_without_the_coupling_eV": 2.35, "r²SCAN_gap_with_the_coupling_eV": 2.33, "valence_top_at": "near k = (0.65, 0, 0)", "conduction_bottom_at": "Γ", "valence_spin_splitting_meV": 13, "conduction_spin_splitting_meV": 0, "conduction_spin_splitting_coefficient_α_eV_Å": 0.09}, "ground_state": {"method": "r²SCAN", "program": "dft", "energy_above_hull_meV_per_atom": 44, "magnetic_order": "none"}, "notes_on_the_results": {"notes": ["Without the coupling, neither edge is a threefold level that lies clear of the other bands, so no split-off energy is given.", "Spins at the valence edge: the band's two branches lie 13 meV apart. The edge is a valley away from the k-points at which time reversal makes them meet, so it has no linear coefficient. Of such points the band comes nearest to the edge at the zone-boundary point k = (0.5, 0, 0.5), 51 meV lower, near which its branches part by 2αk, with α of 0.53 eV Å roughly along [2 0 1] and 0.06 across it.", "Spins at the conduction edge: the band's two branches lie within 1 meV of each other. Near Γ they part by 2αk, with a linear coefficient α of 0.09 eV Å across [0 0 1] and next to nothing along it. The spins turn the opposite way to k as k goes round the point, in Dresselhaus's pattern. Their component along any one axis makes up at most 50% of their squared length, with each direction of k weighted by its splitting squared. Rashba's pattern makes up 0% of the spins' squared length, with the same weights.", "The remaining notes are on the crystal's structure and ground state.", "The crystal lies 44 meV per atom above another structure of this formula, one built by analogy with a form of NaBS₂, in space group R3c."]}, "run_times": {"this_property": ["r²SCAN+SOC single point with band energies (8 atoms, 75 k-points, with a search for the band edges over many further k-points): 14 s on 16 vCPUs (AMD EPYC)."]}}